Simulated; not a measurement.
{"formula": "Bi2O2Te", "space_group": "I4/mmm", "property": "phonon spectrum", "method": {"name": "harmonic phonons by finite displacements in r²SCAN", "program": "The DFT code for the forces and phonopy 4.13 for the interpolation, with our own scripts for the force constants and sums", "known_error": "In our tests of r²SCAN on insulators without moments, the highest optical frequency at Γ, without any longitudinal shift, was typically 1.3% from the measured one (91 crystals) and the entropy at 298 K 1.2% (62), with nine in ten within about 6 and 4%, but one soft polar mode was 30% too low."}, "notes": ["The force constants are from frozen waves at 10 distinct wavevectors, on a superlattice that is at least 11 Å across.", "The sums over the modes are given whether or not the crystal survives to each temperature, and leave out anharmonicity and thermal expansion.", "An instability between the calculated wavevectors could be missed, as could a weak one to a uniform strain.", "The Debye temperature is that of a Debye spectrum with the same mean frequency, and can lie far from the usual one, which rests on the sound waves.", "The dispersion's lines are in the reciprocal axes of the conventional cell, and run from Γ up to the wave that doubles the primitive cell. A point with * is interpolated, which is least sure for the lowest branches, and can make a real mode imaginary. Without the LO–TO splitting, its longitudinal modes may be too low at ζ = 0, and any interpolated point is less sure.", "Wavevectors q are in the reciprocal axes of the conventional cell.", "The vibrations are calculated without spin–orbit coupling, which can shift them with such heavy atoms.", "The remaining notes are on the crystal's structure and ground state.", "Without spin–orbit coupling, the gap in r²SCAN of a compound of Pb, Bi or Po can be far wider than the real one, as it is in PbTe and Bi₂Te₃.", "With spin–orbit coupling a gap in r²SCAN is usually too narrow, so it needn't be nearer the real one than the gap without."], "caution": "Some of these results are doubtful; see the notes after them.", "structure": {"cell": {"a": 3.989, "c": 12.79}, "sites": [["Bi", "4e", 0, 0, 0.3458], ["O", "4d", 0, 0.5, 0.25], ["Te", "2a", 0, 0, 0]], "relaxed_in": "r²SCAN", "starting_structure": "a calculated one from the Materials Project"}, "values": {"has_imaginary_modes": false, "highest_frequency_cm-1": 477, "optical_frequencies_at_gamma_cm-1": [21, 21, 43, 63, 63, 153, 227, 227, 345, 354, 392, 392], "frequencies_at_zone_boundary_cm-1": {"q = (0, 0, 1)": [22, 22, 36, 36, 66, 69, 69, 98, 151, 240, 240, 343, 391, 391, 472], "q = (1/2, 0, 1/2)": [40, 40, 56, 63, 63, 66, 91, 124, 142, 311, 326, 329, 338, 362, 382], "q = (1/2, 1/2, 0)": [49, 64, 68, 77, 95, 96, 96, 145, 152, 245, 249, 273, 276, 409, 438]}, "dispersion_cm-1": {"(ζ, 0, 0)": {"ζ = 0": [0, 0, 0, 21, 21, 43, 63, 63, 153, 227, 227, 345, 354, 392, 392], "ζ = 1/4*": [34, 41, 52, 53, 61, 73, 90, 95, 137, 281, 283, 335, 343, 378, 406], "ζ = 1/2": [41, 41, 56, 63, 63, 67, 91, 123, 142, 312, 328, 329, 335, 365, 380], "ζ = 3/4*": [44, 46, 47, 52, 63, 64, 77, 112, 133, 269, 295, 341, 375, 380, 400], "ζ = 1": [22, 22, 36, 36, 66, 69, 69, 98, 151, 240, 240, 343, 391, 391, 472]}, "(ζ, ζ, 0)": {"ζ = 0": [0, 0, 0, 21, 21, 43, 63, 63, 153, 227, 227, 345, 354, 392, 392], "ζ = 1/8*": [22, 22, 41, 47, 57, 65, 80, 82, 145, 222, 300, 340, 341, 380, 407], "ζ = 1/4": [30, 36, 50, 70, 80, 80, 99, 112, 142, 215, 316, 326, 341, 403, 420], "ζ = 3/8*": [46, 49, 62, 82, 87, 89, 94, 140, 147, 228, 280, 288, 301, 415, 439], "ζ = 1/2": [49, 64, 68, 77, 95, 96, 96, 145, 152, 245, 249, 273, 276, 409, 438]}, "(0, 0, ζ)": {"ζ = 0": [0, 0, 0, 21, 21, 43, 63, 63, 153, 227, 227, 345, 354, 392, 392], "ζ = 1/4*": [9, 9, 24, 25, 25, 64, 64, 85, 151, 229, 229, 344, 392, 392, 398], "ζ = 1/2": [16, 16, 32, 32, 42, 66, 66, 107, 152, 234, 234, 344, 392, 392, 461], "ζ = 3/4*": [20, 20, 35, 35, 56, 68, 68, 105, 151, 238, 238, 343, 391, 391, 478], "ζ = 1": [22, 22, 36, 36, 66, 69, 69, 98, 151, 240, 240, 343, 391, 391, 472]}}, "density_of_states": {"bin_width_cm-1": 25, "percent_of_modes": [1, 13, 19, 15, 3, 9, 0, 0, 1, 3, 3, 4, 6, 7, 4, 5, 6, 2, 0, 0]}, "mean_frequency_cm-1": 181, "mean_frequency_by_element_cm-1": {"Bi": 82, "O": 330, "Te": 77}, "debye_temperature_of_the_mean_frequency_K": 346, "widest_gap_cm-1": 62, "branch_groups": [{"branches": 9, "range_cm-1": [0, 153], "kinetic_energy_percent": {"Bi": 66, "Te": 33}}, {"branches": 6, "range_cm-1": [215, 477], "kinetic_energy_percent": {"O": 98}}], "zero_point_energy_meV_per_atom": 33.6, "vibrational_free_energy_meV_per_atom": {"50 K": 32, "100 K": 26, "200 K": 2, "298 K": -32, "600 K": -178, "1000 K": -431}, "vibrational_entropy_J_per_K_mol_atoms": {"50 K": 7.3, "100 K": 16.2, "200 K": 28.8, "298 K": 37.6, "600 K": 54.2, "1000 K": 66.7}, "isochoric_heat_capacity_J_per_K_mol_atoms": {"50 K": 10.2, "100 K": 15.4, "200 K": 20.8, "298 K": 22.8, "600 K": 24.4, "1000 K": 24.7}, "isochoric_specific_heat_at_298_K_J_per_g_K": 0.197, "mean_on_site_force_constant_N_per_m": {"Bi": 111, "O": 107, "Te": 52}, "rms_displacement_along_one_axis_at_298_K_Å": {"Bi": 0.106, "O": 0.09, "Te": 0.115}, "rms_displacement_along_one_axis_at_0_K_Å": {"Bi": 0.036, "O": 0.059, "Te": 0.044}, "rms_displacement_by_axis_at_298_K_Å": {"Bi": {"c": 0.1, "perpendicular to c": 0.109}, "O": {"c": 0.096, "perpendicular to c": 0.087}, "Te": {"c": 0.131, "perpendicular to c": 0.106}}}, "ground_state": {"method": "r²SCAN", "program": "dft", "energy_above_hull_meV_per_atom": 0, "magnetic_order": "none"}, "notes_on_the_results": {"notes": ["With so small a gap the electrons are smeared by 0.15 eV, as a metal's are, which can put some of them across it.", "The band gap in r²SCAN is too small for Born charges, so the LO–TO splitting is left out near Γ, and the top of each band of modes may be too low. So may the highest frequency, and any gap between the bands may be too wide or not be real.", "The zone's boundary is listed only where a wave doubles the cell. The softest mode there has 97% of its kinetic energy on Bi, and moves the atoms mostly perpendicular to c. Bi moves furthest.", "The remaining notes are on the crystal's structure and ground state.", "Spin–orbit coupling takes the ground state's density of states at the Fermi level from 0.00 to 0.03 per eV per atom."]}, "run_times": {"this_property": ["r²SCAN single point (5 atoms, 1,024 k-points): 16 s on 4 vCPUs (Intel Xeon).", "r²SCAN single point, 35 runs: from 9 s (5 atoms, 1,024 k-points) to 2.5 min (20 atoms, 256 k-points) on 16 vCPUs, summing to 32 min.", "phonopy, phonon spectrum and thermal properties from given force constants (5 atoms): 1 s on 4 vCPUs (AMD EPYC).", "phonopy, phonon density of states from given force constants (5 atoms): 2 s on 4 vCPUs (AMD EPYC).", "phonopy, phonon dispersion from given force constants (5 atoms): 2 s on 4 vCPUs (AMD EPYC).", "Together these used 8.6 vCPU-hours."]}}